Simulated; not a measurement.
{"formula": "BaZn11Al", "space_group": "C2/m", "property": "plasma frequency and Fermi velocity", "method": {"name": "r²SCAN", "program": "The DFT code and BoltzTraP2 26.3.1", "known_error": "In our tests on 28 metals, its plasma frequencies missed the measured ones by 13% in the median and were mostly too high, most of all in the magnets Fe and FeSn, at 1.7 and 2.6 times the measured."}, "notes": ["BoltzTraP2 interpolated the bands from 764 irreducible k-points. The sums over the Fermi surface are at 300 K, without spin–orbit coupling. The plasma frequency is Drude's, unscreened. All electrons are taken to have one mean free path λ, which isn't calculated. Correlations that make electrons heavier are left out."], "values": {"plasma_frequency_eV": 4.99, "rms_fermi_velocity_1e5_m_per_s": 8.89, "resistivity_times_mean_free_path_1e-16_ohm_m2": 18.9, "lowest_plasma_frequency_eV": 4.28, "highest_plasma_frequency_eV": 6.12, "resistivity_times_mean_free_path_along_best_axis_1e-16_ohm_m2": 13.6, "resistivity_times_mean_free_path_along_worst_axis_1e-16_ohm_m2": 24.3}, "structure": {"cell": {"a": 5.198, "b": 12.927, "c": 6.976, "beta": 111.87}, "sites": [["Ba", "2a", 0, 0, 0], ["Zn", "2c", 0, 0, 0.5], ["Zn", "4e", 0.25, 0.25, 0], ["Zn", "8j", 0.1209, 0.378, 0.2384], ["Zn", "8j", 0.1801, 0.1793, 0.3592], ["Al", "2d", 0, 0.5, 0.5]], "relaxed_in": "r²SCAN", "starting_structure": "a calculated one from the Alexandria database"}, "ground_state": {"method": "r²SCAN", "program": "dft", "energy_above_hull_meV_per_atom": 103, "magnetic_order": "none"}, "notes_on_the_results": {"notes": ["The plasma frequency is 6.12 eV along a, 4.36 normal to the ab plane and 4.28 along b, with a root mean square of 4.99. On their own k-mesh, these sums have 0.20 states per eV and atom at the Fermi level.", "The resistivity times λ is 13.6 × 10⁻¹⁶ Ω m² along a, 22.7 normal to the ab plane and 24.3 along b, with a harmonic mean of 18.9."]}, "run_times": {"this_property": ["r²SCAN single point with band energies, 5 runs (13 atoms, 240 k-points): from 9 s (bands at 114 k-points) to 31 s (bands at 764 k-points) on 16 vCPUs, summing to 1.9 min.", "BoltzTraP2, band interpolation and Boltzmann transport, 3 runs (13 atoms): from 13 s (5 bands, 114 irreducible k-points) to 17 s (6 bands, 764 irreducible k-points) on 4 vCPUs (AMD EPYC), summing to 44 s.", "Together these used 33 vCPU-minutes."]}}